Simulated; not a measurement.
{"formula": "LuInSi2O7", "space_group": "C2/m", "property": "random alloy", "of": {"alloy": "(Lu1-xInx)2Si2O7", "x": 0.5}, "method": {"name": "r²SCAN on a special quasirandom cell of 110 atoms, at 0 K and without the entropy of mixing; the gap is HSE06's without spin–orbit coupling, self-consistent on one k-point, plus what a dense mesh adds in the end members, and with degenerate band edges averaged", "program": "The DFT code, and icet 4.0 for the arrangement", "known_error": "In our tests on crystals other than halides to which it gave 4 to 6 eV, HSE06 missed 14 measured band gaps by 0.4 eV on average, nearly always too narrow, and 28 edges of absorption by as much, either way; in 15 alloys, mostly of tetrahedral semiconductors, its bowing was 0.2 eV off on average."}, "notes": ["The distances are means over each shared site's 6 nearest atoms.", "Our list of phases has no other structure of this formula, so none was compared."], "structure": {"cell": {"a": 6.71, "b": 8.727, "c": 4.717, "beta": 102.39}, "sites": [[{"Lu": 0.5, "In": 0.5}, "4g", 0, 0.3075, 0], ["Si", "4i", 0.22, 0, 0.4109], ["O", "2c", 0, 0, 0.5], ["O", "4i", 0.3867, 0, 0.7162], ["O", "8j", 0.2356, 0.1536, 0.2191]], "relaxed_in": "r²SCAN", "starting_structure": "one between the relaxed Lu2Si2O7 and In2Si2O7, both begun in the structure of Lu2Si2O7, which is a measured one from the Crystallography Open Database"}, "values": {"band_gap_eV": 5.26, "band_gap_with_spin_orbit_eV": 5.19, "gap_type": "direct", "valence_top_at": "Γ", "conduction_bottom_at": "Γ", "bowing_at_this_x_eV": 1.61, "bowing_with_spin_orbit_eV": 1.75, "end_members_gaps_in_this_structure_eV": {"Lu2Si2O7": 6.54, "In2Si2O7": 4.72}, "mixing_energy_meV_per_atom": 3.7, "interaction_parameter_eV_per_shared_site": 0.081, "formation_energy_eV_per_atom": -2.994, "density_g_per_cm3": 5.64, "volume_Å3_per_atom": 12.26, "volume_above_vegards_law_percent": 0.0, "mean_nearest_neighbour_distances_Å": {"Lu–O": 2.22, "In–O": 2.18}}, "ground_state": {"method": "r²SCAN", "program": "dft", "energy_above_hull_meV_per_atom": 4}, "notes_on_the_results": {"notes": ["The gap with spin–orbit coupling is HSE06's, less the 0.07 eV that the coupling takes from r²SCAN's gap in this cell.", "The bowing is of the gap at Γ, which is 6.54 eV in Lu2Si2O7 and 4.79 in In2Si2O7.", "The structure is the supercell's average, in Lu2Si2O7's symmetry, and the atoms lie up to 0.10 Å from its sites. A learned potential took the relaxation's first steps, and DFT finished it.", "The formation energy is relative to hcp Lu (ferromagnetic in r²SCAN, unlike the real metal; the moments lower it by about 25 meV per atom), tetragonal In, diamond Si and O₂ molecules."]}, "run_times": {"this_property": ["r²SCAN single point, 7 runs (11 atoms): from 6 s (75 k-points, spin-polarised) to 16 s (288 k-points) on 4 vCPUs, summing to 71 s.", "r²SCAN relaxation, 4 runs (11 atoms): from 5 s (48 k-points, 2 steps) to 12 s (60 k-points, 7 steps) on 4 vCPUs, summing to 37 s.", "r²SCAN relaxation (110 atoms, 2×2×2 k-mesh, 4 steps): 63 s on 16 vCPUs (AMD EPYC).", "r²SCAN single point with band energies, 5 runs (11 atoms): from 3 s (10 k-points, bands at 6 k-points) to 14 s (75 k-points, bands at 114 k-points) on 4 vCPUs, summing to 35 s.", "r²SCAN single point with band energies, 2 runs: 8 s (11 atoms, 80 k-points, bands at 148 k-points) and 34 s (110 atoms, 1 k-point, bands at 8 k-points) on 16 vCPUs (AMD EPYC).", "The learned potential PET-MAD, first guess at the structure, which DFT may not use (11 atoms): 18 s on 4 vCPUs (AMD EPYC).", "The learned potential PET-MAD, relaxations of the shaken end members, with the choice of their supercell (110 atoms): 67 s on 4 vCPUs (AMD EPYC).", "HSE06 single point with band energies, 4 runs (11 atoms, bands at 6 k-points): from 9 s (36 k-points) to 21 s (10 k-points) on 16 vCPUs, summing to 63 s.", "icet and the learned potential PET-MAD, search for a special quasirandom structure, and its relaxation to start DFT from (110 atoms): 74 s on 4 vCPUs (AMD EPYC).", "r²SCAN+SOC single point with band energies, 2 runs (11 atoms, 10 k-points, bands at 6 k-points): 5 to 10 s each on 4 vCPUs (AMD EPYC).", "r²SCAN+SOC single point with band energies (110 atoms, 1 k-point, bands at 1 k-point): 46 s on 16 vCPUs (Intel Xeon).", "HSE06 single point with unfolded bands (110 atoms, 1 k-point, bands at 6 k-points): 34 min on 16 vCPUs (AMD EPYC).", "Together these used 10 vCPU-hours.", "Its runs, timed or not, include those on its pure end members."]}}